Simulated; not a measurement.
{"material": "amorphous Ta₀.₈Sr₀.₂O₂.₂ on GaN", "family": "amorphous insulators on GaN and silicon carbide", "design": {"channel": "GaN", "host": "Ta", "guest": "Sr", "share": 0.2, "nitrogen": 0}, "what": "one periodic stack of partly crystallised Ta₀.₈Sr₀.₂O₂.₂ and GaN(0001), with two interfaces", "formula": "Ga120Sr6Ta24H18N120O75", "method": "Quenched from the melt with the learned potential PET-MAD, and partly relaxed in r²SCAN with the channel's inner planes held. The barriers use this stack's line-up, HSE06 edges for the channel, and dielectric-dependent PBE0 edges for the vibrating glass. The channel is two mirrored halves, whose backs are capped with hydrogen and face each other across a gap.", "check_against_measurements": {"summary": "Barriers for holes were compared with 18 photoemission values from three groups, mostly of simple oxides on GaN. A change of insulator within one group's values was 0.63 eV off, against 1.03 eV for predicting no change, but among the metal oxides alone it was hardly better than predicting no change. Barriers for electrons failed the same check (1.6 eV off, no better than no change), and oxynitrides, the interface's own dipole and the other properties are unchecked.", "properties": {"barrier for holes": {"bar": "missed, with an error in a change of 0.63 eV, where 0.5 was allowed and predicting no change gives 1.03", "least_change_taken_as_resolved": "0.65 eV"}}, "failed": {"barrier for electrons": "an error in a change of 1.63 eV, against a bar of 0.50 and 1.60 for predicting no change"}}, "known_limit": "Against 12 measured cases on GaN and SiC, ten of this method's conduction edges were within about 0.8 eV, as often high as low. MgO's was about 3 eV too low, and that of an oxide of Al and Ti 1.5 eV too high. So a change in the barrier for electrons between insulators was no better than predicting none.", "caveats": ["By our own rule, a cell is partly crystallised if its cations' strongest Bragg peak is over half a perfect crystal's. Glassy ones have 0.15 to 0.4 of it, and some lie between.", "The hybrid's gaps of these glasses can miss those of real films by about 2 eV either way. Silica's is 9.9 eV against a measured 8.9 (Afanas'ev and Stesmans, 2000), and MgO's barriers on GaN are 2.3 eV for holes and 0.1 for electrons, against a measured 1.2 and 2.8 (Supardan and colleagues, 2019)."], "against_photoemission": "This very pair wasn't compared. In the check's Ta₂O₅ on GaN, the insulator's conduction edge over the channel's valence edge is 0.78 eV above one group's measured value, and the barrier for holes is 0.44 eV above one group's measured value. This design may miss by another amount.", "quench_ps": 13.8, "partly_crystallised": true, "strongest_bragg_peak_of_the_cations": 0.518, "barriers_ev": {"electrons": 1.76, "holes": 0.986}, "r2scan_gap_at_one_k_point_ev": 2.124, "largest_force_left_ev_angstrom": 0.08, "structure_from_learned_potential": {"lattice_angstrom": [[9.567, 5.524, 0.0], [-9.567, 5.524, 0.0], [0.0, 0.0, 46.849]], "sites_fractional": [["Ga", 0.0012, 0.5045, 0.5974], ["Ga", 0.1686, 0.8405, 0.5991], ["Ga", 0.0033, 0.0029, 0.5987], ["Ga", 0.1674, 0.3348, 0.597], ["Ga", 0.3336, 0.6715, 0.6003], ["Ga", 0.336, 0.17, 0.5959], ["Ga", 0.4941, 0.4983, 0.5971], ["Ga", 0.6694, 0.8385, 0.6011], ["Ga", 0.5038, 0.0055, 0.5994], ["Ga", 0.6671, 0.3388, 0.5962], ["Ga", 0.8335, 0.6728, 0.5978], ["Ga", 0.8337, 0.1689, 0.6002], ["N", 0.1683, 0.6724, 0.5861], ["N", 0.3379, 0.0024, 0.5845], ["N", 0.1678, 0.1686, 0.5844], ["N", 0.3296, 0.5057, 0.5846], ["N", 0.5024, 0.837, 0.5869], ["N", 0.4999, 0.3369, 0.583], ["N", 0.6619, 0.6687, 0.5859], ["N", 0.8354, 0.0039, 0.5861], ["N", 0.6709, 0.1709, 0.5852], ["N", 0.8355, 0.5064, 0.5852], ["N", 0.0018, 0.8368, 0.5843], ["N", 0.9984, 0.3345, 0.5853], ["Ga", 0.1677, 0.668, 0.5439], ["Ga", 0.3342, 0.9998, 0.5432], ["Ga", 0.1664, 0.1664, 0.5429], ["Ga", 0.3327, 0.5012, 0.5432], ["Ga", 0.5006, 0.8337, 0.5443], ["Ga", 0.4997, 0.3338, 0.5422], ["Ga", 0.6658, 0.6674, 0.5438], ["Ga", 0.8335, 0.0005, 0.544], ["Ga", 0.6674, 0.1666, 0.5435], ["Ga", 0.8338, 0.5012, 0.5432], ["Ga", 0.0007, 0.834, 0.5432], ["Ga", 0.9991, 0.3327, 0.5435], ["N", 0.0, 0.5, 0.5298], ["N", 0.1667, 0.8333, 0.5298], ["N", 0.0, 0.0, 0.5298], ["N", 0.1667, 0.3333, 0.5298], ["N", 0.3333, 0.6667, 0.5298], ["N", 0.3333, 0.1667, 0.5298], ["N", 0.5, 0.5, 0.5298], ["N", 0.6667, 0.8333, 0.5298], ["N", 0.5, 0.0, 0.5298], ["N", 0.6667, 0.3333, 0.5298], ["N", 0.8333, 0.6667, 0.5298], ["N", 0.8333, 0.1667, 0.5298], ["Ga", 0.0, 0.5, 0.488], ["Ga", 0.1667, 0.8333, 0.488], ["Ga", 0.0, 0.0, 0.488], ["Ga", 0.1667, 0.3333, 0.488], ["Ga", 0.3333, 0.6667, 0.488], ["Ga", 0.3333, 0.1667, 0.488], ["Ga", 0.5, 0.5, 0.488], ["Ga", 0.6667, 0.8333, 0.488], ["Ga", 0.5, 0.0, 0.488], ["Ga", 0.6667, 0.3333, 0.488], ["Ga", 0.8333, 0.6667, 0.488], ["Ga", 0.8333, 0.1667, 0.488], ["N", 0.1667, 0.6667, 0.4744], ["N", 0.3333, 1.0, 0.4744], ["N", 0.1667, 0.1667, 0.4744], ["N", 0.3333, 0.5, 0.4744], ["N", 0.5, 0.8333, 0.4744], ["N", 0.5, 0.3333, 0.4744], ["N", 0.6667, 0.6667, 0.4744], ["N", 0.8333, 1.0, 0.4744], ["N", 0.6667, 0.1667, 0.4744], ["N", 0.8333, 0.5, 0.4744], ["N", 0.0, 0.8333, 0.4744], ["N", 1.0, 0.3333, 0.4744], ["Ga", 0.1667, 0.6667, 0.4326], ["Ga", 0.3333, 1.0, 0.4326], ["Ga", 0.1667, 0.1667, 0.4326], ["Ga", 0.3333, 0.5, 0.4326], ["Ga", 0.5, 0.8333, 0.4326], ["Ga", 0.5, 0.3333, 0.4326], ["Ga", 0.6667, 0.6667, 0.4326], ["Ga", 0.8333, 1.0, 0.4326], ["Ga", 0.6667, 0.1667, 0.4326], ["Ga", 0.8333, 0.5, 0.4326], ["Ga", 0.0, 0.8333, 0.4326], ["Ga", 1.0, 0.3333, 0.4326], ["N", 0.0, 0.5, 0.4189], ["N", 0.1667, 0.8333, 0.4189], ["N", 0.0, 0.0, 0.4189], ["N", 0.1667, 0.3333, 0.4189], ["N", 0.3333, 0.6667, 0.4189], ["N", 0.3333, 0.1667, 0.4189], ["N", 0.5, 0.5, 0.4189], ["N", 0.6667, 0.8333, 0.4189], ["N", 0.5, 0.0, 0.4189], ["N", 0.6667, 0.3333, 0.4189], ["N", 0.8333, 0.6667, 0.4189], ["N", 0.8333, 0.1667, 0.4189], ["Ga", 0.0, 0.5, 0.3771], ["Ga", 0.1667, 0.8333, 0.3771], ["Ga", 0.0, 0.0, 0.3771], ["Ga", 0.1667, 0.3333, 0.3771], ["Ga", 0.3333, 0.6667, 0.3771], ["Ga", 0.3333, 0.1667, 0.3771], ["Ga", 0.5, 0.5, 0.3771], ["Ga", 0.6667, 0.8333, 0.3771], ["Ga", 0.5, 0.0, 0.3771], ["Ga", 0.6667, 0.3333, 0.3771], ["Ga", 0.8333, 0.6667, 0.3771], ["Ga", 0.8333, 0.1667, 0.3771], ["N", 0.1667, 0.6667, 0.3635], ["N", 0.3333, 1.0, 0.3635], ["N", 0.1667, 0.1667, 0.3635], ["N", 0.3333, 0.5, 0.3635], ["N", 0.5, 0.8333, 0.3635], ["N", 0.5, 0.3333, 0.3635], ["N", 0.6667, 0.6667, 0.3635], ["N", 0.8333, 1.0, 0.3635], ["N", 0.6667, 0.1667, 0.3635], ["N", 0.8333, 0.5, 0.3635], ["N", 0.0, 0.8333, 0.3635], ["N", 1.0, 0.3333, 0.3635], ["H", 0.3333, 1.0, 0.3417], ["H", 0.1667, 0.1667, 0.3417], ["H", 0.3333, 0.5, 0.3417], ["H", 0.5, 0.8333, 0.3417], ["H", 0.6667, 0.6667, 0.3417], ["H", 0.6667, 0.1667, 0.3417], ["H", 0.8333, 0.5, 0.3417], ["H", 0.0, 0.8333, 0.3417], ["H", 1.0, 0.3333, 0.3417], ["Ga", 0.9998, 0.4959, 0.0002], ["Ga", 0.1624, 0.8272, 0.0004], ["Ga", 0.9993, 0.9963, 0.9997], ["Ga", 0.162, 0.3254, 0.999], ["Ga", 0.3303, 0.6631, 0.0005], ["Ga", 0.3303, 0.1632, 0.0014], ["Ga", 0.4994, 0.4952, 0.0007], ["Ga", 0.6625, 0.8261, 0.0003], ["Ga", 0.4992, 0.9945, 0.9999], ["Ga", 0.6619, 0.3259, 0.9995], ["Ga", 0.8307, 0.6639, 0.0007], ["Ga", 0.8303, 0.1651, 0.9988], ["N", 0.1647, 0.663, 0.0146], ["N", 0.3314, 0.9949, 0.0128], ["N", 0.1632, 0.1614, 0.0145], ["N", 0.3302, 0.4946, 0.0124], ["N", 0.4976, 0.8284, 0.0143], ["N", 0.4987, 0.3291, 0.0145], ["N", 0.6643, 0.6622, 0.0147], ["N", 0.8308, 0.9967, 0.012], ["N", 0.6636, 0.162, 0.0141], ["N", 0.8302, 0.4949, 0.0124], ["N", 0.9975, 0.8299, 0.0142], ["N", 0.9975, 0.3287, 0.0134], ["Ga", 0.1666, 0.6664, 0.0556], ["Ga", 0.3334, 0.9992, 0.055], ["Ga", 0.1661, 0.1661, 0.0556], ["Ga", 0.3327, 0.4991, 0.0548], ["Ga", 0.4998, 0.8329, 0.0555], ["Ga", 0.5003, 0.333, 0.0556], ["Ga", 0.6665, 0.6663, 0.0557], ["Ga", 0.8332, 0.9999, 0.0546], ["Ga", 0.6665, 0.1662, 0.0553], ["Ga", 0.8329, 0.4991, 0.0548], ["Ga", 0.9999, 0.8333, 0.0555], ["Ga", 0.9998, 0.3325, 0.055], ["N", 0.0, 0.5, 0.0691], ["N", 0.1667, 0.8333, 0.0691], ["N", 0.0, 0.0, 0.0691], ["N", 0.1667, 0.3333, 0.0691], ["N", 0.3333, 0.6667, 0.0691], ["N", 0.3333, 0.1667, 0.0691], ["N", 0.5, 0.5, 0.0691], ["N", 0.6667, 0.8333, 0.0691], ["N", 0.5, 0.0, 0.0691], ["N", 0.6667, 0.3333, 0.0691], ["N", 0.8333, 0.6667, 0.0691], ["N", 0.8333, 0.1667, 0.0691], ["Ga", 0.0, 0.5, 0.1109], ["Ga", 0.1667, 0.8333, 0.1109], ["Ga", 0.0, 0.0, 0.1109], ["Ga", 0.1667, 0.3333, 0.1109], ["Ga", 0.3333, 0.6667, 0.1109], ["Ga", 0.3333, 0.1667, 0.1109], ["Ga", 0.5, 0.5, 0.1109], ["Ga", 0.6667, 0.8333, 0.1109], ["Ga", 0.5, 0.0, 0.1109], ["Ga", 0.6667, 0.3333, 0.1109], ["Ga", 0.8333, 0.6667, 0.1109], ["Ga", 0.8333, 0.1667, 0.1109], ["N", 0.1667, 0.6667, 0.1245], ["N", 0.3333, 1.0, 0.1245], ["N", 0.1667, 0.1667, 0.1245], ["N", 0.3333, 0.5, 0.1245], ["N", 0.5, 0.8333, 0.1245], ["N", 0.5, 0.3333, 0.1245], ["N", 0.6667, 0.6667, 0.1245], ["N", 0.8333, 1.0, 0.1245], ["N", 0.6667, 0.1667, 0.1245], ["N", 0.8333, 0.5, 0.1245], ["N", 0.0, 0.8333, 0.1245], ["N", 1.0, 0.3333, 0.1245], ["Ga", 0.1667, 0.6667, 0.1663], ["Ga", 0.3333, 1.0, 0.1663], ["Ga", 0.1667, 0.1667, 0.1663], ["Ga", 0.3333, 0.5, 0.1663], ["Ga", 0.5, 0.8333, 0.1663], ["Ga", 0.5, 0.3333, 0.1663], ["Ga", 0.6667, 0.6667, 0.1663], ["Ga", 0.8333, 1.0, 0.1663], ["Ga", 0.6667, 0.1667, 0.1663], ["Ga", 0.8333, 0.5, 0.1663], ["Ga", 0.0, 0.8333, 0.1663], ["Ga", 1.0, 0.3333, 0.1663], ["N", 0.0, 0.5, 0.18], ["N", 0.1667, 0.8333, 0.18], ["N", 0.0, 0.0, 0.18], ["N", 0.1667, 0.3333, 0.18], ["N", 0.3333, 0.6667, 0.18], ["N", 0.3333, 0.1667, 0.18], ["N", 0.5, 0.5, 0.18], ["N", 0.6667, 0.8333, 0.18], ["N", 0.5, 0.0, 0.18], ["N", 0.6667, 0.3333, 0.18], ["N", 0.8333, 0.6667, 0.18], ["N", 0.8333, 0.1667, 0.18], ["Ga", 0.0, 0.5, 0.2217], ["Ga", 0.1667, 0.8333, 0.2217], ["Ga", 0.0, 0.0, 0.2217], ["Ga", 0.1667, 0.3333, 0.2217], ["Ga", 0.3333, 0.6667, 0.2217], ["Ga", 0.3333, 0.1667, 0.2217], ["Ga", 0.5, 0.5, 0.2217], ["Ga", 0.6667, 0.8333, 0.2217], ["Ga", 0.5, 0.0, 0.2217], ["Ga", 0.6667, 0.3333, 0.2217], ["Ga", 0.8333, 0.6667, 0.2217], ["Ga", 0.8333, 0.1667, 0.2217], ["N", 0.1667, 0.6667, 0.2354], ["N", 0.3333, 1.0, 0.2354], ["N", 0.1667, 0.1667, 0.2354], ["N", 0.3333, 0.5, 0.2354], ["N", 0.5, 0.8333, 0.2354], ["N", 0.5, 0.3333, 0.2354], ["N", 0.6667, 0.6667, 0.2354], ["N", 0.8333, 1.0, 0.2354], ["N", 0.6667, 0.1667, 0.2354], ["N", 0.8333, 0.5, 0.2354], ["N", 0.0, 0.8333, 0.2354], ["N", 1.0, 0.3333, 0.2354], ["H", 0.3333, 1.0, 0.2572], ["H", 0.1667, 0.1667, 0.2572], ["H", 0.3333, 0.5, 0.2572], ["H", 0.5, 0.8333, 0.2572], ["H", 0.6667, 0.6667, 0.2572], ["H", 0.6667, 0.1667, 0.2572], ["H", 0.8333, 0.5, 0.2572], ["H", 0.0, 0.8333, 0.2572], ["H", 1.0, 0.3333, 0.2572], ["O", 0.0461, 0.7057, 0.9141], ["Ta", 0.363, 0.6775, 0.679], ["O", 0.9042, 0.8899, 0.8565], ["O", 0.3256, 0.6833, 0.961], ["Ta", 0.177, 0.0686, 0.7674], ["O", 0.823, 0.7156, 0.7477], ["Ta", 0.8464, 0.8458, 0.6618], ["Ta", 0.9987, 0.826, 0.9348], ["O", 0.3368, 0.7908, 0.9153], ["O", 0.0917, 0.9584, 0.8001], ["O", 0.6743, 0.4374, 0.7795], ["Ta", 0.6957, 0.0323, 0.6741], ["O", 0.1415, 0.2863, 0.961], ["O", 0.631, 0.2916, 0.9602], ["O", 0.0174, 0.9895, 0.9602], ["O", 0.0184, 0.8787, 0.6843], ["Ta", 0.6746, 0.1646, 0.9342], ["Sr", 0.6314, 0.3114, 0.869], ["Sr", 0.4229, 0.9664, 0.7263], ["Ta", 0.7694, 0.2797, 0.7217], ["O", 0.5993, 0.2297, 0.8162], ["O", 0.7927, 0.7026, 0.8063], ["O", 0.5386, 0.6938, 0.9143], ["O", 0.2572, 0.7198, 0.7023], ["Ta", 0.5443, 0.2385, 0.7782], ["O", 0.1865, 0.9523, 0.7401], ["Ta", 0.4065, 0.6417, 0.814], ["Ta", 0.4758, 0.3076, 0.936], ["O", 0.4432, 0.826, 0.8127], ["O", 0.651, 0.1924, 0.6812], ["Sr", 0.2922, 0.9352, 0.8834], ["O", 0.7392, 0.553, 0.8587], ["O", 0.337, 0.6865, 0.6402], ["Ta", 0.7507, 0.7078, 0.8445], ["Sr", 0.0048, 0.7177, 0.7207], ["O", 0.3632, 0.2138, 0.7773], ["O", 0.1466, 0.3145, 0.6366], ["O", 0.5759, 0.6857, 0.8417], ["O", 0.2328, 0.0758, 0.8543], ["O", 0.5276, 0.4876, 0.9618], ["O", 0.0123, 0.9964, 0.6382], ["O", 0.5551, 0.507, 0.7378], ["O", 0.1357, 0.5193, 0.9061], ["O", 0.1788, 0.878, 0.6373], ["Ta", 0.501, 0.8263, 0.9348], ["O", 0.3332, 0.1839, 0.9625], ["O", 0.4985, 0.0447, 0.7787], ["O", 0.6147, 0.4775, 0.9143], ["O", 0.8689, 0.3274, 0.754], ["O", 0.6309, 0.9873, 0.9141], ["Ta", 0.319, 0.3762, 0.6656], ["O", 0.0207, 0.1614, 0.9067], ["O", 0.2011, 0.4622, 0.6775], ["O", 0.6271, 0.7842, 0.9616], ["O", 0.3199, 0.2846, 0.9147], ["O", 0.1537, 0.7064, 0.8568], ["O", 0.2488, 0.5324, 0.7937], ["O", 0.3482, 0.0452, 0.6825], ["Ta", 0.6228, 0.5109, 0.7025], ["O", 0.0034, 0.4888, 0.6374], ["Ta", 0.1414, 0.5421, 0.8649], ["O", 0.5344, 0.0424, 0.6387], ["O", 0.03, 0.5122, 0.9616], ["O", 0.7763, 0.2663, 0.9035], ["O", 0.5044, 0.1774, 0.9145], ["O", 0.4295, 0.4532, 0.6338], ["Ta", 0.0703, 0.0218, 0.8368], ["O", 0.5847, 0.2281, 0.738], ["O", 0.8311, 0.7121, 0.6355], ["O", 0.5189, 0.9811, 0.9607], ["O", 0.3394, 0.1612, 0.6354], ["O", 0.8458, 0.1836, 0.642], ["Ta", 0.1545, 0.6428, 0.9361], ["O", 0.8085, 0.1786, 0.9603], ["O", 0.1323, 0.9856, 0.9152], ["O", 0.8268, 0.6891, 0.9616], ["O", 0.4452, 0.5552, 0.6878], ["O", 0.9901, 0.3944, 0.8472], ["O", 0.6356, 0.336, 0.6344], ["O", 0.7619, 0.4622, 0.7088], ["Ta", 0.5112, 0.1894, 0.6574], ["O", 0.4891, 0.3478, 0.6808], ["O", 0.9256, 0.3425, 0.693], ["O", 0.5351, 0.6369, 0.7858], ["Sr", 0.0188, 0.3133, 0.7947], ["O", 0.0509, 0.1724, 0.8315], ["O", 0.5286, 0.8628, 0.6845], ["Ta", 0.5617, 0.0273, 0.8197], ["Ta", 0.1387, 0.1633, 0.9328], ["O", 0.2058, 0.1911, 0.6786], ["O", 0.7148, 0.0838, 0.7156], ["Ta", 0.0118, 0.3551, 0.6584], ["O", 0.7021, 0.876, 0.6405], ["O", 0.7342, 0.695, 0.6884], ["O", 0.3049, 0.5568, 0.8494], ["O", 0.7414, 0.0697, 0.8214], ["O", 0.0817, 0.1546, 0.7594], ["O", 0.8272, 0.7729, 0.9135], ["O", 0.5154, 0.0402, 0.8566], ["Sr", 0.8635, 0.1501, 0.8701], ["Ta", 0.6598, 0.6468, 0.9341], ["O", 0.1326, 0.7994, 0.9614], ["Ta", 0.18, 0.009, 0.6631], ["Ta", 0.6833, 0.6098, 0.7724], ["O", 0.8414, 0.0019, 0.6829]]}, "structure_after_r2scan": {"lattice_angstrom": [[9.567, 5.524, 0.0], [-9.567, 5.524, 0.0], [0.0, 0.0, 46.849]], "sites_fractional": [["Ga", 0.0038, 0.5051, 0.5979], ["Ga", 0.171, 0.8415, 0.5993], ["Ga", 0.0055, 0.0034, 0.5988], ["Ga", 0.1703, 0.335, 0.597], ["Ga", 0.3365, 0.6724, 0.6006], ["Ga", 0.3384, 0.1709, 0.5965], ["Ga", 0.497, 0.4995, 0.5974], ["Ga", 0.6719, 0.8389, 0.6013], ["Ga", 0.5056, 0.0065, 0.5996], ["Ga", 0.6689, 0.3391, 0.5965], ["Ga", 0.8358, 0.6733, 0.5981], ["Ga", 0.8361, 0.1694, 0.6002], ["N", 0.1708, 0.6731, 0.5863], ["N", 0.34, 0.004, 0.5846], ["N", 0.1702, 0.1688, 0.5844], ["N", 0.3321, 0.5063, 0.5847], ["N", 0.5049, 0.8383, 0.587], ["N", 0.5018, 0.3376, 0.5832], ["N", 0.6648, 0.6696, 0.5859], ["N", 0.8378, 0.0046, 0.5861], ["N", 0.6732, 0.1717, 0.5852], ["N", 0.838, 0.5067, 0.5854], ["N", 0.004, 0.8375, 0.5844], ["N", 0.0011, 0.3353, 0.5854], ["Ga", 0.1679, 0.6682, 0.544], ["Ga", 0.3344, 0.0001, 0.5434], ["Ga", 0.1667, 0.1664, 0.543], ["Ga", 0.3331, 0.5014, 0.5433], ["Ga", 0.5009, 0.834, 0.5445], ["Ga", 0.4999, 0.3338, 0.5424], ["Ga", 0.6662, 0.6676, 0.5439], ["Ga", 0.8338, 0.0006, 0.5441], ["Ga", 0.6676, 0.1667, 0.5436], ["Ga", 0.8342, 0.5014, 0.5434], ["Ga", 0.001, 0.8342, 0.5433], ["Ga", 0.9994, 0.3328, 0.5435], ["N", 0.0, 0.5, 0.5298], ["N", 0.1667, 0.8333, 0.5298], ["N", 0.0, 0.0, 0.5298], ["N", 0.1667, 0.3333, 0.5298], ["N", 0.3333, 0.6667, 0.5298], ["N", 0.3333, 0.1667, 0.5298], ["N", 0.5, 0.5, 0.5298], ["N", 0.6667, 0.8333, 0.5298], ["N", 0.5, 0.0, 0.5298], ["N", 0.6667, 0.3333, 0.5298], ["N", 0.8333, 0.6667, 0.5298], ["N", 0.8333, 0.1667, 0.5298], ["Ga", 0.0, 0.5, 0.488], ["Ga", 0.1667, 0.8333, 0.488], ["Ga", 0.0, 0.0, 0.488], ["Ga", 0.1667, 0.3333, 0.488], ["Ga", 0.3333, 0.6667, 0.488], ["Ga", 0.3333, 0.1667, 0.488], ["Ga", 0.5, 0.5, 0.488], ["Ga", 0.6667, 0.8333, 0.488], ["Ga", 0.5, 0.0, 0.488], ["Ga", 0.6667, 0.3333, 0.488], ["Ga", 0.8333, 0.6667, 0.488], ["Ga", 0.8333, 0.1667, 0.488], ["N", 0.1667, 0.6667, 0.4744], ["N", 0.3333, 1.0, 0.4744], ["N", 0.1667, 0.1667, 0.4744], ["N", 0.3333, 0.5, 0.4744], ["N", 0.5, 0.8333, 0.4744], ["N", 0.5, 0.3333, 0.4744], ["N", 0.6667, 0.6667, 0.4744], ["N", 0.8333, 1.0, 0.4744], ["N", 0.6667, 0.1667, 0.4744], ["N", 0.8333, 0.5, 0.4744], ["N", 0.0, 0.8333, 0.4744], ["N", 1.0, 0.3333, 0.4744], ["Ga", 0.1667, 0.6667, 0.4326], ["Ga", 0.3333, 1.0, 0.4326], ["Ga", 0.1667, 0.1667, 0.4326], ["Ga", 0.3333, 0.5, 0.4326], ["Ga", 0.5, 0.8333, 0.4326], ["Ga", 0.5, 0.3333, 0.4326], ["Ga", 0.6667, 0.6667, 0.4326], ["Ga", 0.8333, 1.0, 0.4326], ["Ga", 0.6667, 0.1667, 0.4326], ["Ga", 0.8333, 0.5, 0.4326], ["Ga", 0.0, 0.8333, 0.4326], ["Ga", 1.0, 0.3333, 0.4326], ["N", 0.0, 0.5, 0.4189], ["N", 0.1667, 0.8333, 0.4189], ["N", 0.0, 0.0, 0.4189], ["N", 0.1667, 0.3333, 0.4189], ["N", 0.3333, 0.6667, 0.4189], ["N", 0.3333, 0.1667, 0.4189], ["N", 0.5, 0.5, 0.4189], ["N", 0.6667, 0.8333, 0.4189], ["N", 0.5, 0.0, 0.4189], ["N", 0.6667, 0.3333, 0.4189], ["N", 0.8333, 0.6667, 0.4189], ["N", 0.8333, 0.1667, 0.4189], ["Ga", 0.0, 0.5, 0.3771], ["Ga", 0.1667, 0.8333, 0.3771], ["Ga", 0.0, 0.0, 0.3771], ["Ga", 0.1667, 0.3333, 0.3771], ["Ga", 0.3333, 0.6667, 0.3771], ["Ga", 0.3333, 0.1667, 0.3771], ["Ga", 0.5, 0.5, 0.3771], ["Ga", 0.6667, 0.8333, 0.3771], ["Ga", 0.5, 0.0, 0.3771], ["Ga", 0.6667, 0.3333, 0.3771], ["Ga", 0.8333, 0.6667, 0.3771], ["Ga", 0.8333, 0.1667, 0.3771], ["N", 0.1667, 0.6667, 0.3635], ["N", 0.3333, 1.0, 0.3635], ["N", 0.1667, 0.1667, 0.3635], ["N", 0.3333, 0.5, 0.3635], ["N", 0.5, 0.8333, 0.3635], ["N", 0.5, 0.3333, 0.3635], ["N", 0.6667, 0.6667, 0.3635], ["N", 0.8333, 1.0, 0.3635], ["N", 0.6667, 0.1667, 0.3635], ["N", 0.8333, 0.5, 0.3635], ["N", 0.0, 0.8333, 0.3635], ["N", 1.0, 0.3333, 0.3635], ["H", 0.3333, 1.0, 0.3417], ["H", 0.1667, 0.1667, 0.3417], ["H", 0.3333, 0.5, 0.3417], ["H", 0.5, 0.8333, 0.3417], ["H", 0.6667, 0.6667, 0.3417], ["H", 0.6667, 0.1667, 0.3417], ["H", 0.8333, 0.5, 0.3417], ["H", 0.0, 0.8333, 0.3417], ["H", 1.0, 0.3333, 0.3417], ["Ga", 1.0, 0.4959, 0.0], ["Ga", 0.1618, 0.8272, 0.0002], ["Ga", 0.9991, 0.9966, 0.9998], ["Ga", 0.1616, 0.3253, 0.9993], ["Ga", 0.33, 0.6637, 0.0005], ["Ga", 0.3299, 0.1634, 0.0017], ["Ga", 0.4997, 0.4957, 0.0009], ["Ga", 0.6619, 0.8263, 0.0003], ["Ga", 0.4991, 0.9949, 0.0001], ["Ga", 0.6616, 0.3259, 0.9997], ["Ga", 0.8303, 0.6647, 0.0004], ["Ga", 0.83, 0.1656, 0.9987], ["N", 0.1644, 0.6633, 0.0145], ["N", 0.3308, 0.9948, 0.0129], ["N", 0.1629, 0.1614, 0.0147], ["N", 0.3302, 0.4951, 0.0124], ["N", 0.4974, 0.8285, 0.0143], ["N", 0.4987, 0.3296, 0.0146], ["N", 0.6644, 0.6627, 0.0146], ["N", 0.8305, 0.9971, 0.012], ["N", 0.6636, 0.1625, 0.0141], ["N", 0.8306, 0.4957, 0.0121], ["N", 0.9972, 0.83, 0.0141], ["N", 0.9973, 0.3289, 0.0135], ["Ga", 0.1665, 0.6664, 0.0556], ["Ga", 0.3332, 0.9991, 0.055], ["Ga", 0.1659, 0.1661, 0.0556], ["Ga", 0.3327, 0.4992, 0.0548], ["Ga", 0.4997, 0.8329, 0.0555], ["Ga", 0.5004, 0.3331, 0.0557], ["Ga", 0.6666, 0.6664, 0.0557], ["Ga", 0.8331, 0.0001, 0.0545], ["Ga", 0.6665, 0.1662, 0.0553], ["Ga", 0.8329, 0.4994, 0.0547], ["Ga", 0.9998, 0.8333, 0.0554], ["Ga", 0.9996, 0.3326, 0.055], ["N", 0.0, 0.5, 0.0691], ["N", 0.1667, 0.8333, 0.0691], ["N", 0.0, 0.0, 0.0691], ["N", 0.1667, 0.3333, 0.0691], ["N", 0.3333, 0.6667, 0.0691], ["N", 0.3333, 0.1667, 0.0691], ["N", 0.5, 0.5, 0.0691], ["N", 0.6667, 0.8333, 0.0691], ["N", 0.5, 0.0, 0.0691], ["N", 0.6667, 0.3333, 0.0691], ["N", 0.8333, 0.6667, 0.0691], ["N", 0.8333, 0.1667, 0.0691], ["Ga", 0.0, 0.5, 0.1109], ["Ga", 0.1667, 0.8333, 0.1109], ["Ga", 0.0, 0.0, 0.1109], ["Ga", 0.1667, 0.3333, 0.1109], ["Ga", 0.3333, 0.6667, 0.1109], ["Ga", 0.3333, 0.1667, 0.1109], ["Ga", 0.5, 0.5, 0.1109], ["Ga", 0.6667, 0.8333, 0.1109], ["Ga", 0.5, 0.0, 0.1109], ["Ga", 0.6667, 0.3333, 0.1109], ["Ga", 0.8333, 0.6667, 0.1109], ["Ga", 0.8333, 0.1667, 0.1109], ["N", 0.1667, 0.6667, 0.1245], ["N", 0.3333, 1.0, 0.1245], ["N", 0.1667, 0.1667, 0.1245], ["N", 0.3333, 0.5, 0.1245], ["N", 0.5, 0.8333, 0.1245], ["N", 0.5, 0.3333, 0.1245], ["N", 0.6667, 0.6667, 0.1245], ["N", 0.8333, 1.0, 0.1245], ["N", 0.6667, 0.1667, 0.1245], ["N", 0.8333, 0.5, 0.1245], ["N", 0.0, 0.8333, 0.1245], ["N", 1.0, 0.3333, 0.1245], ["Ga", 0.1667, 0.6667, 0.1663], ["Ga", 0.3333, 1.0, 0.1663], ["Ga", 0.1667, 0.1667, 0.1663], ["Ga", 0.3333, 0.5, 0.1663], ["Ga", 0.5, 0.8333, 0.1663], ["Ga", 0.5, 0.3333, 0.1663], ["Ga", 0.6667, 0.6667, 0.1663], ["Ga", 0.8333, 1.0, 0.1663], ["Ga", 0.6667, 0.1667, 0.1663], ["Ga", 0.8333, 0.5, 0.1663], ["Ga", 0.0, 0.8333, 0.1663], ["Ga", 1.0, 0.3333, 0.1663], ["N", 0.0, 0.5, 0.18], ["N", 0.1667, 0.8333, 0.18], ["N", 0.0, 0.0, 0.18], ["N", 0.1667, 0.3333, 0.18], ["N", 0.3333, 0.6667, 0.18], ["N", 0.3333, 0.1667, 0.18], ["N", 0.5, 0.5, 0.18], ["N", 0.6667, 0.8333, 0.18], ["N", 0.5, 0.0, 0.18], ["N", 0.6667, 0.3333, 0.18], ["N", 0.8333, 0.6667, 0.18], ["N", 0.8333, 0.1667, 0.18], ["Ga", 0.0, 0.5, 0.2217], ["Ga", 0.1667, 0.8333, 0.2217], ["Ga", 0.0, 0.0, 0.2217], ["Ga", 0.1667, 0.3333, 0.2217], ["Ga", 0.3333, 0.6667, 0.2217], ["Ga", 0.3333, 0.1667, 0.2217], ["Ga", 0.5, 0.5, 0.2217], ["Ga", 0.6667, 0.8333, 0.2217], ["Ga", 0.5, 0.0, 0.2217], ["Ga", 0.6667, 0.3333, 0.2217], ["Ga", 0.8333, 0.6667, 0.2217], ["Ga", 0.8333, 0.1667, 0.2217], ["N", 0.1667, 0.6667, 0.2354], ["N", 0.3333, 1.0, 0.2354], ["N", 0.1667, 0.1667, 0.2354], ["N", 0.3333, 0.5, 0.2354], ["N", 0.5, 0.8333, 0.2354], ["N", 0.5, 0.3333, 0.2354], ["N", 0.6667, 0.6667, 0.2354], ["N", 0.8333, 1.0, 0.2354], ["N", 0.6667, 0.1667, 0.2354], ["N", 0.8333, 0.5, 0.2354], ["N", 0.0, 0.8333, 0.2354], ["N", 1.0, 0.3333, 0.2354], ["H", 0.3333, 1.0, 0.2572], ["H", 0.1667, 0.1667, 0.2572], ["H", 0.3333, 0.5, 0.2572], ["H", 0.5, 0.8333, 0.2572], ["H", 0.6667, 0.6667, 0.2572], ["H", 0.6667, 0.1667, 0.2572], ["H", 0.8333, 0.5, 0.2572], ["H", 0.0, 0.8333, 0.2572], ["H", 1.0, 0.3333, 0.2572], ["O", 0.041, 0.7022, 0.9143], ["Ta", 0.3715, 0.6763, 0.6791], ["O", 0.9487, 0.8768, 0.8568], ["O", 0.3244, 0.6836, 0.9611], ["Ta", 0.1925, 0.0695, 0.7667], ["O", 0.8668, 0.732, 0.7496], ["Ta", 0.8543, 0.8477, 0.6618], ["Ta", 0.9961, 0.8239, 0.9345], ["O", 0.3344, 0.7903, 0.9153], ["O", 0.1237, 0.9721, 0.8013], ["O", 0.6918, 0.4396, 0.7787], ["Ta", 0.7039, 0.0336, 0.6745], ["O", 0.1401, 0.2852, 0.9614], ["O", 0.6294, 0.292, 0.9604], ["O", 0.0167, 0.9881, 0.9604], ["O", 0.026, 0.8805, 0.6842], ["Ta", 0.674, 0.1653, 0.9341], ["Sr", 0.612, 0.3085, 0.8698], ["Sr", 0.441, 0.9683, 0.7275], ["Ta", 0.7807, 0.2862, 0.7216], ["O", 0.5973, 0.2365, 0.8175], ["O", 0.8373, 0.6841, 0.8087], ["O", 0.5349, 0.6928, 0.9145], ["O", 0.2679, 0.7188, 0.7029], ["Ta", 0.5569, 0.2448, 0.7787], ["O", 0.2056, 0.9514, 0.7401], ["Ta", 0.4677, 0.6597, 0.8187], ["Ta", 0.4745, 0.3088, 0.9369], ["O", 0.4937, 0.8396, 0.8142], ["O", 0.66, 0.195, 0.6809], ["Sr", 0.3078, 0.9539, 0.8858], ["O", 0.7988, 0.5424, 0.8619], ["O", 0.3448, 0.6884, 0.6404], ["Ta", 0.7992, 0.6902, 0.8471], ["Sr", 0.0302, 0.7191, 0.7193], ["O", 0.376, 0.2191, 0.776], ["O", 0.1549, 0.3137, 0.6365], ["O", 0.6138, 0.6477, 0.8434], ["O", 0.2663, 0.1053, 0.8552], ["O", 0.5278, 0.4877, 0.9619], ["O", 0.0181, 0.9991, 0.6383], ["O", 0.5871, 0.5284, 0.7391], ["O", 0.1391, 0.5254, 0.9045], ["O", 0.1862, 0.882, 0.6373], ["Ta", 0.4991, 0.8262, 0.9352], ["O", 0.331, 0.1835, 0.9629], ["O", 0.5217, 0.0537, 0.7797], ["O", 0.6101, 0.4765, 0.9137], ["O", 0.8884, 0.338, 0.7526], ["O", 0.6265, 0.9876, 0.9147], ["Ta", 0.3292, 0.376, 0.6659], ["O", 0.0191, 0.16, 0.9075], ["O", 0.2118, 0.4634, 0.6774], ["O", 0.6258, 0.7841, 0.9617], ["O", 0.3189, 0.2843, 0.9152], ["O", 0.1777, 0.7383, 0.8568], ["O", 0.3175, 0.5282, 0.7996], ["O", 0.3548, 0.0471, 0.6828], ["Ta", 0.6332, 0.5175, 0.7029], ["O", 0.0113, 0.4888, 0.6377], ["Ta", 0.1839, 0.5829, 0.8649], ["O", 0.5344, 0.0447, 0.6386], ["O", 0.031, 0.5102, 0.9614], ["O", 0.7727, 0.2708, 0.9036], ["O", 0.5016, 0.1758, 0.9156], ["O", 0.4408, 0.4624, 0.6346], ["Ta", 0.0995, 0.0324, 0.838], ["O", 0.5973, 0.2296, 0.7381], ["O", 0.8374, 0.7117, 0.6359], ["O", 0.5171, 0.9811, 0.9612], ["O", 0.3444, 0.1695, 0.6362], ["O", 0.8513, 0.1839, 0.6417], ["Ta", 0.1528, 0.6422, 0.9359], ["O", 0.8075, 0.1795, 0.9603], ["O", 0.1315, 0.9854, 0.9156], ["O", 0.8253, 0.6902, 0.9612], ["O", 0.4541, 0.5549, 0.6891], ["O", 0.0561, 0.4347, 0.8433], ["O", 0.64, 0.3382, 0.6346], ["O", 0.7715, 0.4648, 0.708], ["Ta", 0.5185, 0.1928, 0.6582], ["O", 0.4947, 0.3478, 0.6819], ["O", 0.9358, 0.3412, 0.6925], ["O", 0.6043, 0.6841, 0.7875], ["Sr", 0.0662, 0.3298, 0.7949], ["O", 0.0604, 0.171, 0.8326], ["O", 0.5376, 0.8634, 0.6845], ["Ta", 0.5827, 0.0418, 0.8212], ["Ta", 0.138, 0.1624, 0.9333], ["O", 0.2103, 0.1922, 0.6794], ["O", 0.7228, 0.0866, 0.7154], ["Ta", 0.0203, 0.3537, 0.6579], ["O", 0.7081, 0.8747, 0.6405], ["O", 0.745, 0.701, 0.6892], ["O", 0.364, 0.6209, 0.8547], ["O", 0.7676, 0.1095, 0.8247], ["O", 0.0971, 0.1564, 0.7596], ["O", 0.824, 0.7682, 0.9124], ["O", 0.5217, 0.0458, 0.8572], ["Sr", 0.9086, 0.2113, 0.8697], ["Ta", 0.6572, 0.6466, 0.9336], ["O", 0.1306, 0.7978, 0.9612], ["Ta", 0.1877, 0.0126, 0.6635], ["Ta", 0.7259, 0.6256, 0.7737], ["O", 0.8496, 0.0037, 0.6831]]}, "definitions": "The barrier for holes is the channel's valence edge less the insulator's, and that for electrons is the insulator's conduction edge less the channel's. By our own rule, the glass's valence edge passes over one filled level for every 20 anions, which in oxides usually puts it 0.2 to 0.7 eV under the highest, and with nitrogen can put it further. Its conduction edge passes over up to as many empty levels that are spread over fewer than ten atoms.", "run_times": ["r²SCAN and HSE06 on the channel's crystal (4 atoms): 11 s on 16 vCPUs (Intel Xeon).", "melt, quench and vibrations of the glass with PET-MAD, 6 runs (96 atoms): 1,939 to 2,238 s each on 4 vCPUs (AMD EPYC).", "r²SCAN relaxation of the glass in the DFT code, 6 runs (96 atoms): 175 to 608 s each on 16 vCPUs (AMD EPYC, Intel Xeon).", "levels of the glass in the DFT code, once with HSE06 and twice with dielectric-dependent PBE0, 6 runs (96 atoms): 215 to 542 s each on 16 vCPUs (AMD EPYC, Intel Xeon).", "melt and quench of the insulator on the channel with PET-MAD, 10 runs (273 atoms): 1,073 to 4,986 s each on 16 vCPUs (AMD EPYC).", "r²SCAN relaxation of the stack in the DFT code, 10 runs (363 atoms): 387 to 642 s each on 16 vCPUs (AMD EPYC, Intel Xeon)."]}